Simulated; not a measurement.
{"formula": "HfP2S6", "space_group": "R3", "property": "Bader charges", "method": {"name": "r²SCAN+rVV10, with Bader's analysis of the density", "program": "our DFT code", "known_error": "In our tests on over 100 crystals, our DFT code's and VASP's mean charges of an element differed by 0.01 e in the median, and by about 0.3 e at most, in perchlorates, where our DFT code's match a calculation with all the electrons."}, "notes": ["A Bader charge is not an oxidation state: in a salt it's usually smaller, and in an alloy it also counts how the atoms share the space.", "Our own script averages the atoms' charges, and gives any maximum of the density on a bond between two like atoms of a non-metal or metalloid to those atoms.", "The values leave out spin–orbit coupling.", "The remaining notes are on the crystal's structure and ground state.", "The gap in r²SCAN+rVV10 is typically 20 to 30% too narrow, by our tests."], "structure": {"cell": {"a": 6.117, "c": 19.374}, "sites": [["Hf", "3a", 0, 0, 0], ["P", "3a", 0, 0, 0.2765], ["P", "3a", 0, 0, 0.3893], ["S", "9b", -0.001, 0.3611, 0.751], ["S", "9b", 0.0008, 0.636, 0.5816]], "relaxed_in": "r²SCAN+rVV10", "starting_structure": "a calculated one from the Alexandria database"}, "values": {"mean_charges_e": {"Hf": 2.23, "P": 1.31, "S": -0.81}, "mean_basin_volumes_Å3": {"Hf": 12.7, "P": 10.9, "S": 29.1}}, "ground_state": {"method": "r²SCAN+rVV10", "program": "our DFT code", "energy_above_hull_meV_per_atom": 0, "magnetic_order": "none"}, "run_times": {"this_property": ["Our DFT code, r²SCAN+rVV10 single point with Bader charges (9 atoms, 200 k-points): 30 s on 4 vCPUs (AMD EPYC)."]}}